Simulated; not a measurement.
{"formula": "CuMg2AlSe4", "space_group": "I-42m", "property": "point defect", "of": {"defect": "Se vacancy"}, "method": {"name": "HSE06 supercell at one k-point, with the atoms held where r²SCAN left them after a search in PBEsol, and corrected for its size", "program": "VASP 6.6.1, with our DFT code for the band gap and the permittivities, and pydefect 0.10.1 for the correction", "known_error": "Seven anion vacancies' levels were 0.5 eV from measured ones on average."}, "notes": ["Charges from +2 to −4 were calculated, in a supercell of 48 atoms whose images lie 10.8 Å apart. There, at one mean-value k-point, away from Γ, VASP relaxed 20 defect structures with PBEsol, and then, with r²SCAN, the best at each charge that the defect held. A relaxation stops, often at its first step in the second functional, once it is predicted to gain under 4 meV more in the first or 8 meV in the second, and that gain is counted. One that runs out of steps may have up to 50 meV left. The size correction (after Kumagai and Oba) uses a static permittivity of 7.5 to 7.7 by axis.", "Only the nearest neighbours are listed, so longer bonds may be left out.", "The remaining notes are on the crystal's structure and ground state.", "r²SCAN puts Cu's and Ag's filled d levels too high, so such a compound's gap is typically 0.6 to 1.1 eV too narrow, and can close."], "caution": "Some of these results are doubtful; see the notes after them.", "values": {"host_band_gap_eV": 2.72, "stable_charges": [2, 0, -1], "transition_levels": [{"charges": "+2/0", "above_valence_band_eV": 1.05, "below_conduction_band_eV": 1.67}, {"charges": "0/-1", "above_valence_band_eV": 2.57, "below_conduction_band_eV": 0.15}]}, "structure": {"cell": {"a": 5.767, "c": 11.493}, "sites": [["Cu", "2a", 0, 0, 0], ["Mg", "4d", 0, 0.5, 0.25], ["Al", "2b", 0, 0, 0.5], ["Se", "8i", 0.2457, 0.2457, 0.3844]], "relaxed_in": "r²SCAN", "starting_structure": "a calculated one from the Alexandria database"}, "ground_state": {"method": "r²SCAN", "program": "our DFT code", "energy_above_hull_meV_per_atom": 18, "magnetic_order": "none"}, "notes_on_the_results": {"notes": ["VASP then ran HSE06 on five of the defect's structures and on the perfect cell, with the atoms held. Those are the states that were stable in r²SCAN or might become so, and the hybrid hasn't tested any other charge. The valence-band top is the perfect cell's highest level, moved by r²SCAN's step from its k-point to the true top, and the gap of 2.7 eV is HSE06's by our DFT code.", "As the Fermi level rises through the gap, the defect's charge goes from +2 to 0, then −1. (+2/0) lies 1.05 eV above the valence-band top and 1.67 eV below the conduction-band bottom. It takes more than one electron at once (negative U), and there the charge +1 lies 0.25 eV higher. (0/−1) lies 2.57 eV above the valence-band top and 0.15 eV below the conduction-band bottom.", "Counting from the valence-band top, the study from r²SCAN's energies, in the same gap, has (+2/0) at 1.02 eV; (0/−1) at 2.34 eV.", "At a charge of +2, its nearest Al (at first 2.40 Å away) moves about 0.75 Å outwards, its nearest Cu (at first 2.46 Å away) moves about 0.7 Å outwards, and its 2 nearest Mg (at first 2.56 Å away) move about 0.7 Å outwards. At a charge of 0, its nearest Al (at first 2.40 Å away) moves about 0.4 Å inwards, its nearest Cu (at first 2.46 Å away) moves about 0.65 Å outwards, and its 2 nearest Mg (at first 2.56 Å away) move about 0.35 Å inwards. At a charge of −1, with one unpaired electron and 45% of the atoms' spin on one Al and one Cu, one Cu atom nearby moves 1.5 Å towards the site, and then has 1 Al at 2.43 Å, 2 Mg at 2.78 Å and 2 Se at 2.89 Å.", "HSE06 often makes so wide a gap too narrow, by a few tenths of an eV or, in the widest, by over 2 eV, so levels may lie further from one edge or both than is given, and one just inside the true gap may be missed."]}, "run_times": {"this_property": ["Our DFT code, r²SCAN single point (8 atoms, 75 k-points): 10 s on 4 vCPUs (AMD EPYC).", "Our DFT code, HSE06 single point with band energies (8 atoms, 75 k-points, bands at 2 k-points): 40 s on 16 vCPUs (AMD EPYC).", "Our DFT code, r²SCAN single point with band energies (8 atoms, 5×5×5 k-mesh, bands at 4 k-points): 11 s on 4 vCPUs (AMD EPYC).", "Our DFT code, r²SCAN DFPT Γ-point phonons, permittivity and Born charges with their ground state (8 atoms, 75 k-points, further k-points of its own for the field's response): 34 s on 16 vCPUs (AMD EPYC).", "pydefect, finite-size charge corrections, 28 runs: 2 to 4 s each on 4 vCPUs (AMD EPYC), summing to 73 s.", "Its runs, timed or not, include those on the perfect crystal, and the semilocal search for the defect's structures."]}}